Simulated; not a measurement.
{"formula": "Sr2PtBr", "space_group": "P2_1/m", "property": "band gap", "method": {"name": "HSE06, without phonons or spin–orbit coupling, but for the values that name the coupling", "program": "dft", "known_error": "In our tests HSE06 closed several narrow gaps, of up to 0.3 eV, and an optical one of 0.75 eV. A zero can also be false where the real crystal has a lower symmetry."}, "notes": ["The calculation keeps the crystal's symmetry, so it could miss a gap that needs orbitals or charges to order, or atoms to pair."], "structure": {"cell": {"a": 6.151, "b": 4.44, "c": 8.826, "beta": 100.86}, "sites": [["Sr", "2e", 0.1755, 0.25, 0.1432], ["Sr", "2e", 0.2997, 0.25, 0.7176], ["Pt", "2e", 0.6484, 0.25, 0.0437], ["Br", "2e", 0.7654, 0.25, 0.5681]], "relaxed_in": "r²SCAN+rVV10", "starting_structure": "a guess, made by putting other elements into another crystal's structure, and relaxing or resizing it with learned potentials"}, "values": {"band_gap_eV": 0.0, "band_gap_with_spin_orbit_eV": 0.0}, "ground_state": {"method": "r²SCAN+rVV10", "program": "dft", "energy_above_hull_meV_per_atom": 7, "band_gap_eV": 0.0, "band_gap_with_spin_orbit_eV": 0.0, "magnetic_order": "none"}, "notes_on_the_results": {"notes": ["When HSE06 is made self-consistent with spin–orbit coupling, there is still no gap."]}, "run_times": {"this_property": ["HSE06 single point with band energies (8 atoms, 72 k-points, bands at 8 k-points): 59 s on 16 vCPUs (Intel Xeon).", "HSE06 single point (8 atoms, 72 k-points): 30 s on 16 vCPUs (Intel Xeon).", "r²SCAN+SOC single point with band energies (8 atoms, 120 k-points, with a search for the band edges over many further k-points): 19 s on 16 vCPUs (Intel Xeon).", "HSE06+SOC single point with band energies (8 atoms, 72 k-points, bands at 1 k-point): 3.1 min on 32 vCPUs (Intel Xeon).", "r²SCAN single point (8 atoms, 36 k-points): 9 s on 4 vCPUs (Intel Xeon).", "r²SCAN single point (8 atoms, 384 k-points): 12 s on 16 vCPUs (Intel Xeon).", "r²SCAN single point with band energies (8 atoms, 210 k-points, bands at 272 k-points): 18 s on 16 vCPUs (Intel Xeon).", "Together these used 2.3 vCPU-hours."]}}